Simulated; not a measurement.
{"formula": "Mg5AgIn4", "space_group": "P4/mmm", "property": "electric field gradients and quadrupole couplings", "method": {"name": "r²SCAN", "program": "dft", "known_error": "In our tests on 74 crystals, 83 quadrupole couplings of various elements lay typically 10% from the measured ones, and within 25% four times in five, though small ones can be far off."}, "notes": ["The gradients are for atoms at rest. Vzz is the tensor's principal value of largest size. A coupling is the size of eQVzz/h, for the isotope's tabulated quadrupole moment Q (Stone, IAEA, INDC(NDS)-0833, 2021). A site's number counts its element's sites in the structure's order.", "Spin–orbit coupling is left out, which can move the gradients at and beside In. In our tests it moved some heavy elements' by next to nothing, and Bi's in Bi₂Se₃ by over half."], "caution": "Some of these results are doubtful; see the notes after them.", "values": {"sites": {"Mg1": {"Vzz_1e21_V_per_m2": 0.14, "asymmetry": 0.0, "isotope": "25Mg", "quadrupole_coupling_size_MHz": 0.652, "highest_NQR_line_MHz": 0.196}, "Mg2": {"Vzz_1e21_V_per_m2": 0.19, "asymmetry": 0.0, "isotope": "25Mg", "quadrupole_coupling_size_MHz": 0.911, "highest_NQR_line_MHz": 0.273}, "Mg3": {"Vzz_1e21_V_per_m2": 0.2, "asymmetry": 0.0, "isotope": "25Mg", "quadrupole_coupling_size_MHz": 0.965, "highest_NQR_line_MHz": 0.289}, "Ag": {"Vzz_1e21_V_per_m2": 2.8, "asymmetry": 0.0}, "In1": {"Vzz_1e21_V_per_m2": -4.02, "asymmetry": 0.0, "Vzz_axis": "along c", "isotope": "115In", "quadrupole_coupling_size_MHz": 74.9, "highest_NQR_line_MHz": 12.5}, "In2": {"Vzz_1e21_V_per_m2": -3.09, "asymmetry": 0.0, "Vzz_axis": "along c", "isotope": "115In", "quadrupole_coupling_size_MHz": 57.7, "highest_NQR_line_MHz": 9.61}}}, "structure": {"cell": {"a": 3.231, "c": 20.891}, "sites": [["Mg", "1a", 0, 0, 0], ["Mg", "2g", 0, 0, 0.2094], ["Mg", "2g", 0, 0, 0.4173], ["Ag", "1d", 0.5, 0.5, 0.5], ["In", "2h", 0.5, 0.5, 0.1046], ["In", "2h", 0.5, 0.5, 0.313]], "relaxed_in": "r²SCAN", "starting_structure": "a guess, made by putting other elements into another crystal's structure, and relaxing or resizing it with learned potentials"}, "ground_state": {"method": "r²SCAN", "program": "dft", "energy_above_hull_meV_per_atom": 10, "magnetic_order": "none"}, "notes_on_the_results": {"notes": ["By Löwdin's projections, In1's p orbital along the axis of Vzz holds 1.11 electrons, and the two across it 0.83 each on average; In2's p orbital along the axis of Vzz holds 1.16 electrons, and the two across it 0.85 each on average. These counts move charge from anions to cations, so they compare only between sites with like neighbours, and to about 0.03 electron. In our tests such counts followed large changes of a gradient, but not always those of about 10%.", "At Mg1, Mg2, Mg3 and Ag, a coarser mesh of k-points may change the gradient by up to a quarter, or by 0.04 × 10²¹ V/m² where it is small.", "The remaining notes are on the crystal's structure and ground state.", "Learned potentials relaxed some other structures of this formula and put them higher, and DFT didn't calculate them, so one may still be lower."]}, "run_times": {"this_property": ["r²SCAN single point with electric field gradients, 2 runs (10 atoms): 7 s (900 k-points) and 13 s (1,944 k-points) on 16 vCPUs (AMD EPYC).", "r²SCAN single point (10 atoms, 484 k-points): 21 s on 4 vCPUs (AMD EPYC).", "Together these used 6.7 vCPU-minutes."]}}